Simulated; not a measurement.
{"formula": "NaLiAg2I4", "space_group": "I-4", "property": "electric field gradients and quadrupole couplings", "method": {"name": "r²SCAN+rVV10", "program": "dft", "known_error": "In our tests on 74 crystals, 83 quadrupole couplings of various elements lay typically 10% from the measured ones, and within 25% four times in five, though small ones can be far off."}, "notes": ["The gradients are for atoms at rest. Vzz is the tensor's principal value of largest size. A coupling is the size of eQVzz/h, for the isotope's tabulated quadrupole moment Q (Stone, IAEA, INDC(NDS)-0833, 2021). A site's number counts its element's sites in the structure's order.", "Spin–orbit coupling is left out, which can move the gradients at and beside I. In our tests it moved some heavy elements' by next to nothing, and Bi's in Bi₂Se₃ by over half.", "The remaining notes are on the crystal's structure and ground state.", "r²SCAN+rVV10 puts Cu's and Ag's filled d levels too high, so such a compound's gap is typically 1 to 2 eV too narrow, and can close.", "With spin–orbit coupling a gap in r²SCAN+rVV10 is usually too narrow, so it needn't be nearer the real one than the gap without."], "caution": "Some of these results are doubtful; see the notes after them.", "values": {"sites": {"Na": {"Vzz_1e21_V_per_m2": -0.066, "asymmetry": 0.0, "isotope": "23Na", "quadrupole_coupling_size_MHz": 0.165, "highest_NQR_line_MHz": 0.083}, "Li": {"Vzz_1e21_V_per_m2": 0.012, "asymmetry": 0.0, "isotope": "7Li", "quadrupole_coupling_size_MHz": 0.012, "highest_NQR_line_MHz": 0.006}, "Ag1": {"Vzz_1e21_V_per_m2": -1.89, "asymmetry": 0.0}, "Ag2": {"Vzz_1e21_V_per_m2": 1.35, "asymmetry": 0.0}, "I": {"Vzz_1e21_V_per_m2": -14.2, "asymmetry": 0.82, "Vzz_axis": "at 57° to its shortest bond (to Li)", "isotope": "127I", "quadrupole_coupling_size_MHz": 237, "highest_NQR_line_MHz": 64.4}}}, "structure": {"cell": {"a": 6.576, "c": 13.238}, "sites": [["Na", "2a", 0, 0, 0], ["Li", "2c", 0, 0.5, 0.25], ["Ag", "2b", 0, 0, 0.5], ["Ag", "2d", 0, 0.5, 0.75], ["I", "8g", 0.2325, 0.2442, 0.3669]], "relaxed_in": "r²SCAN+rVV10", "starting_structure": "a calculated one from the Alexandria database"}, "ground_state": {"method": "r²SCAN+rVV10", "program": "dft", "energy_above_hull_meV_per_atom": 50, "magnetic_order": "none"}, "notes_on_the_results": {"notes": ["By Löwdin's projections, I's p orbital along the axis of Vzz holds 1.91 electrons, and the two across it 1.84 each on average. These counts move charge from anions to cations, so they compare only between sites with like neighbours, and to about 0.03 electron. In our tests an imbalance of under 0.2 electron followed the gradient poorly.", "Where the asymmetry is near 1, Vzz's sign and axis say little."]}, "run_times": {"this_property": ["r²SCAN+rVV10 single point with electric field gradients (8 atoms, 128 k-points): 25 s on 4 vCPUs (Intel Xeon).", "r²SCAN+rVV10 single point (8 atoms, 128 k-points): 33 s on 4 vCPUs (Intel Xeon).", "Together these used 3.9 vCPU-minutes."]}}